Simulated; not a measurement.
{"formula": "Ba2LaNpS6", "space_group": "P2_1/c", "property": "effective masses", "method": {"name": "r²SCAN+rVV10 without spin–orbit coupling or phonons, as the bare bands' conductivity masses, averaged over each edge's carriers at 300 K", "program": "The DFT code and BoltzTraP2 26.3.1", "known_error": "We have no test on magnets or on bands as narrow as its electrons', whose masses depend strongly on the functional, and whose real carriers often hop as small polarons."}, "notes": ["A carrier's mass is the harmonic mean over directions.", "The distance to the next band is the least at one k-point, among the states within 0.1 eV of the edge.", "The moments are held in their order, which a real crystal may have lost at 300 K. Another order, even of nearly the same energy, can halve or double a heavy mass.", "Values are capped at 50 mₑ. A heavier mass is only rough, and the interpolation's noise can make it far too light.", "In reality an actinide's 5f bands are much changed by spin–orbit coupling and by correlation, which are left out, so the figures for any edge that is made of them are only a rough guide.", "The remaining notes are on the crystal's structure and ground state.", "A partly filled 5f shell has several states in r²SCAN, and a calculation can end in one that is up to 0.1 eV per atom above the lowest, with another gap and another ranking of the magnetic orders.", "The ground state's moments on neptunium are the spins alone, without the orbital moments that spin–orbit coupling brings. The real moments on neptunium, and their order, may be quite different, or they may vanish.", "r²SCAN puts the filled 5f levels of neptunium too high and the empty ones too low, so the real gap may be much wider than r²SCAN's.", "r²SCAN+rVV10 can choose the wrong magnetic order, or give one to a crystal that really has none."], "caution": "Some of these results are doubtful; see the notes after them.", "values": {"electron_mass_mₑ": 47, "electron_masses_by_direction_mₑ": {"at 2° from c": 31, "along b": 37, "at 2° from the normal to the bc plane": "over 50"}, "electron_density_of_states_mass_mₑ": 15, "effective_density_of_conduction_states_at_300_K_per_cm3": 1.5e+21, "distance_to_the_next_conduction_band_of_its_spin_eV": 0.0, "hole_mass_mₑ": 2.7, "hole_masses_by_direction_mₑ": {"along b": 1.7, "along c": 2.0, "normal to the bc plane": "over 50"}, "hole_density_of_states_mass_mₑ": 3.1, "effective_density_of_valence_states_at_300_K_per_cm3": 1.4e+20, "distance_to_the_next_valence_band_of_its_spin_eV": 0.02}, "structure": {"cell": {"a": 7.263, "b": 7.569, "c": 12.639, "beta": 124.58}, "sites": [["Ba", "4e", 0.2698, 0.0661, 0.7506], ["La", "2a", 0, 0, 0], ["Np", "2d", 0.5, 0, 0.5], ["S", "4e", 0.1632, 0.0278, 0.2619], ["S", "4e", 0.2584, 0.6886, 0.049], ["S", "4e", 0.3656, 0.2121, 0.0528]], "relaxed_in": "r²SCAN+rVV10", "starting_structure": "a calculated one from the Alexandria database"}, "ground_state": {"method": "r²SCAN+rVV10", "program": "dft", "energy_above_hull_meV_per_atom": 77, "magnetic_order": "antiferromagnetic"}, "notes_on_the_results": {"notes": ["Electrons: 31.1 mₑ at 2° from c, 37.1 along b and 210 at 2° from the normal to the bc plane, with a harmonic mean of 46.9. Their density-of-states mass, with all bands and valleys, is 15.0 mₑ. At the edge's own wavevector, the next band of its spin lies 0.04 eV higher. Among the states within 0.1 eV of the edge, that vertical distance falls to zero.", "Holes: 1.68 mₑ along b, 2.03 along c and 320 normal to the bc plane, with a harmonic mean of 2.75. Their density-of-states mass, with all bands and valleys, is 3.09 mₑ. At the edge's own wavevector, the next band of its spin lies 0.23 eV lower. Among the states within 0.1 eV of the edge, that vertical distance falls to about 0.02 eV.", "The gap of these bands, 0.83 eV, is well under HSE06's, 1.84, so their edges may be other states than the real ones, or have other shapes.", "The magnetic cell is twice as large as the crystal's primitive cell. That folds the bands, so the next band can be the same one, brought from another wavevector."]}, "run_times": {"this_property": ["r²SCAN+rVV10 single point with band energies, 8 runs (40 atoms, 36 k-points, spin-polarised): from 2.6 min (bands at 1 k-point) to 13 min (bands at 160 k-points) on 16 vCPUs, summing to 61 min.", "BoltzTraP2, band interpolation and Boltzmann transport (40 atoms, 26 bands, 214 irreducible k-points): 5 s on 4 vCPUs (Intel Xeon).", "Together these used 16 vCPU-hours."]}}